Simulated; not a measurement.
{"formula": "K4AcPu3O12", "space_group": "I4/mmm", "property": "relaxed structure and formation energy", "method": {"name": "r²SCAN", "program": "dft", "known_error": "On compounds of Pa to Cm in our tests, with or without rVV10, it missed over 50 measured formation enthalpies by 0.07 to 0.08 eV per atom and 147 volumes by 2.2% on average."}, "notes": ["A learned potential took the relaxation's first steps, and DFT finished it. No distortion of lower symmetry was looked for, except any that an order of spins or orbitals brings, so the crystal may be unstable against one.", "The values with spin–orbit coupling rest on a further run, with no atom moved and the spins started along c. All the others leave it out. With Pa to Cm we haven't tested the coupling's effect on the formation energy against measurement, and it can differ much between functionals and between programs.", "The hull is built from a list of measured and predicted phases of these elements, in the same method. Most of those were relaxed by a learned potential and then loosely by DFT, which in a few left the potential's cell as it was.", "In our tests the cohesive energies of Th to Cm missed by up to 1 eV per atom.", "The density takes Pu's mass number as 244.", "A label such as Pu1 counts that element's sites, in the structure's order.", "The formation energy is relative to bcc K, fcc Ac, distorted δ-Pu (not its usual form, antiferromagnetic in r²SCAN, unlike the real metal) and O₂ molecules.", "Our list of phases has no other structure of this formula, so none was compared.", "A partly filled 5f shell has several states in r²SCAN, and a calculation can end in one that is up to 0.1 eV per atom above the lowest, with another gap and another ranking of the magnetic orders. An order of the 5f electrons can distort a crystal far more here than it really does: in our tests it strained a cubic one by 3.5%.", "The moments on plutonium are the spins alone, without the orbital moment, which opposes the spin and is usually as large or larger. The real moments on plutonium, and their order, may be quite different, or they may vanish.", "Actinium and plutonium have no stable isotopes, so this crystal is radioactive.", "Its two gaps alone don't show whether spin–orbit coupling has inverted the bands.", "With spin–orbit coupling a gap in r²SCAN is usually too narrow, unless the bands are inverted, so it needn't be nearer the real one than the gap without.", "r²SCAN can choose the wrong magnetic order, or give one to a crystal that really has none."], "caution": "Some of these results are doubtful; see the notes after them.", "structure": {"cell": {"a": 8.734, "c": 8.726}, "sites": [["K", "8f", 0.25, 0.25, 0.25], ["Ac", "2a", 0, 0, 0], ["Pu", "2b", 0, 0, 0.5], ["Pu", "4c", 0, 0.5, 0], ["O", "4d", 0, 0.5, 0.25], ["O", "4e", 0, 0, 0.2741], ["O", "8i", 0.2768, 0, 0], ["O", "8j", 0.2676, 0.5, 0]], "relaxed_in": "r²SCAN", "before_relaxation": {"source": "a calculated one from the Alexandria database", "space_group": "Im-3m", "cell": {"a": 8.761}, "sites": [["K", "8c", 0.25, 0.25, 0.25], ["Ac", "2a", 0, 0, 0], ["Pu", "6b", 0, 0.5, 0.5], ["O", "12d", 0.25, 0, 0.5], ["O", "12e", 0.2753, 0, 0]]}}, "values": {"formation_energy_eV_per_atom": -2.714, "energy_above_hull_meV_per_atom": 45, "cohesive_energy_eV_per_atom": 5.25, "band_gap_eV": 0.62, "density_g_per_cm3": 6.52, "volume_Å3_per_atom": 16.64, "magnetic_order": "ferrimagnetic", "kind_of_order_is_decided_in_this_method": true, "net_moment_μB_per_formula_unit": 5.0, "formation_energy_with_spin_orbit_eV_per_atom": -2.775, "band_gap_with_spin_orbit_eV": 0.22, "dimensions_of_bonding": 3, "is_polar": false, "nearest_neighbours_Å": {"Pu–O": 1.95, "Ac–O": 2.39, "K–O": 3.09}, "neighbours": {"K": "12 O (6 at 3.09 and 6 at 3.10 Å) [KO₁₂ cuboctahedron]", "Ac": "6 O (2 at 2.39 and 4 at 2.42 Å) [AcO₆ octahedron]", "Pu1": "6 O (2 at 1.97 and 4 at 2.03 Å) [PuO₆ octahedron]", "Pu2": "6 O (2 at 1.95, 2 at 2.18 and 2 at 2.34 Å) [PuO₆ octahedron, uneven bonds]", "O1": "2 Pu at 2.18 Å (180° apart) and 4 K at 3.09 Å", "O2 and O3": "1 Pu at 1.95 to 1.97 Å, 1 Ac at 2.39 to 2.42 Å and 4 K at 3.10 Å", "O4": "2 Pu at 2.03 and 2.34 Å (180° apart) and 4 K at 3.09 Å"}, "shortest_distances_of_other_pairs_Å": {"K–Ac": 3.78, "K–Pu": 3.78}, "lowest_mixture_of_other_formulas": [{"formula": "K2PuO4", "space_group": "I4/mmm", "share_of_atoms": 0.7, "formation_energy_eV_per_atom": -2.475, "structure_is_from": "the Materials Project"}, {"formula": "AcPuO4", "space_group": "C2/c", "share_of_atoms": 0.3, "formation_energy_eV_per_atom": -3.421, "structure_is_from": "our own calculations"}], "energy_above_that_mixture_meV_per_atom": 45}, "notes_on_the_results": {"notes": ["The crystal's relaxation began in space group Im-3m with 20 atoms in the primitive cell, and didn't keep that symmetry.", "Through its 6 O, Ac shares corners with 6 Pu. Through its 6 O, each Pu shares corners with 2 Ac and 4 Pu (Pu–O–Pu 180°). That count leaves out K.", "The starting structure's symmetry leaves electrons in a partly filled degenerate level, so strains that split it were tried too, and led to this state.", "Spin–orbit coupling, which the search of orders leaves out, splits an f shell's levels by itself, so the real crystal may gain nothing by distorting.", "Whether the band gap is direct is left open, since the calculated cell is nearly 4 copies of a smaller one, whose bands it folds together. r²SCAN puts the filled 5f levels of plutonium too high and the empty ones too low, so the real gap may be much wider than r²SCAN's, as it was by 1.5 to 2 eV in our tests of three dioxides."]}, "run_times": {"relaxation_and_ground_state": ["The learned potential PET-OMat, first guess at the structure, which DFT may not use (20 atoms): 10 s on 4 vCPUs (Intel Xeon).", "r²SCAN single point, 14 runs (20 atoms): from 10 s (5×5×5 k-mesh, light settings) to 39 s (4×4×4 k-mesh, spin-polarised, light settings) on 4 vCPUs (AMD EPYC), summing to 5.4 min.", "r²SCAN single point, 27 runs (spin-polarised): from 11 s (40 atoms, 54 k-points, light settings) to 7.3 min (20 atoms, 4×4×4 k-mesh, light settings) on 16 vCPUs, summing to 28 min.", "r²SCAN relaxation, 7 runs (spin-polarised): from 26 s (20 atoms, 5×5×5 k-mesh, 3 steps) to 6.0 min (20 atoms, 5×5×5 k-mesh, 17 steps) on 16 vCPUs, summing to 15 min.", "r²SCAN single point with band energies, 4 runs (20 atoms, spin-polarised): from 22 s (108 k-points, bands at 67 k-points) to 93 s (108 k-points, bands at 17 k-points) on 16 vCPUs, summing to 2.7 min.", "r²SCAN+SOC single point with band energies, 2 runs (20 atoms, 32 k-points): 78 s (bands at 13 k-points) and 6.2 min (with a search for the band edges over many further k-points) on 16 vCPUs.", "Together these used 14 vCPU-hours."]}}